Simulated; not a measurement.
{"series": "Wet etching by H₂O₂, as an oxidant, with 3 further water molecules: Ge(SiH₃)–SiH₃, with OH or F on the centre", "what_changes": "the number of F groups on the centre", "about": "These values are gathered from the members' own records, and the series may have further members that aren't given here. A pair of members is compared in the methods that have both. The methods disagree on it if two put it in opposite orders, each by more than any stated margin, and it's otherwise too close to tell if one is within that margin. Signs are counted likewise. A percentage is null where the mean size is within the margin. Agreement between methods doesn't show that they're right.", "quantities": [{"quantity": "the free-energy barrier at 25 °C, in kJ/mol, as the largest rise from the separate reactants, their complex or an intermediate", "methods_and_checks": ["Each cluster is a free molecule, whose name gives the bond that breaks after a dash, or as atoms 1 and 2 of its SMILES, and one step's rate isn't a film's etch rate. The functionals' values are def2-TZVPD single points by PySCF 2.15.1, in SMD water unless another continuum is named, on B3LYP-D4's structures, which a learned potential proposed, and with B3LYP-D4's vibrations. Any CCSD(T) is Psi4 1.11's DLPNO, with MP2's correction to the basis limit and ωB97M-V's solvation. The separate reactants are the cluster alone, and the etchant with its waters, each at 1 mol/L but for water, which is pure. Every method's barrier is along the path whose top is the lowest found by ωB97M-V, though it may start from a minimum beside that path, and every method's highest free energy is on that same path, which needn't be the lowest by the other methods. These calculations missed their check against measurements. ωB97M-V's barriers are 13 kJ/mol (17%) off on average for molecules in water, and order 49 of 53 clearly different pairs rightly, but its differences are about as far off as the measured ones are large. Against films' etch rates it's 27 kJ/mol (30%) off for Si, Ge and their compounds, and 44 (54%) too low for metals' oxides. It orders only 24 of 35 clear pairs of films rightly, and wrongly makes nitride faster than silica in dilute HF, and Ge slower than Si in H₂O₂.", "In our oxidations by peroxides, ωB97M-V is on average 14 kJ/mol (about 12% of the barrier) above CCSD(T) at 100 highest saddles whose O–O is over 1.7 Å, by up to 49, but on average level with it at 292 shorter ones. So a barrier with a long O–O is probably too high, and its choice between two mechanisms with unlike O–O lengths is unreliable.", "The products' complex is the lowest oxidised form that was found, which may lie further steps beyond the last saddle."], "members": [{"member": "Ge(SiH₃)(OH)₂–SiH₃", "note": "Oxidation in several steps.", "ωB97M-V": 84.9, "PBE0-D3(BJ)": 79.8, "r²SCAN-D4": 68.3, "LC-ωPBE-D3(BJ)": 110.6, "CCSD(T)": 98.0, "ωB97M-V in C-PCM": 86.0}, {"member": "Ge(SiH₃)(OH)F–SiH₃", "note": "Oxidation in several steps. Its record lists a doubt.", "ωB97M-V": 73.9, "PBE0-D3(BJ)": 67.8, "r²SCAN-D4": 58.3, "LC-ωPBE-D3(BJ)": 107.3, "ωB97M-V in C-PCM": 81.5}, {"member": "Ge(SiH₃)F₂–SiH₃", "note": "Oxidation in several steps. Its record lists a doubt.", "ωB97M-V": 74.1, "PBE0-D3(BJ)": 72.1, "r²SCAN-D4": 49.5, "LC-ωPBE-D3(BJ)": 110.5, "ωB97M-V in C-PCM": 80.1}], "agreement": {"margin": 4.0, "all methods": {"on_each_member's_sign": {"agree": 3, "disagree": 0}, "on_each_pair's_order": {"agree": 0, "disagree": 1, "too_close_to_tell": 2}}, "PBE0-D3(BJ) against ωB97M-V": {"on_each_member's_sign": {"agree": 3, "disagree": 0}, "on_each_pair's_order": {"agree": 2, "disagree": 0, "too_close_to_tell": 1}, "mean_difference": -4.4, "mean_absolute_difference_as_percent_of_the_mean_size": 5.7, "mean_absolute_difference_in_changes_between_members_as_percent_of_their_mean_size": 37.3}, "r²SCAN-D4 against ωB97M-V": {"on_each_member's_sign": {"agree": 3, "disagree": 0}, "on_each_pair's_order": {"agree": 2, "disagree": 0, "too_close_to_tell": 1}, "mean_difference": -18.9, "mean_absolute_difference_as_percent_of_the_mean_size": 24.4, "mean_absolute_difference_in_changes_between_members_as_percent_of_their_mean_size": 81.8}, "LC-ωPBE-D3(BJ) against ωB97M-V": {"on_each_member's_sign": {"agree": 3, "disagree": 0}, "on_each_pair's_order": {"agree": 0, "disagree": 0, "too_close_to_tell": 3}, "mean_difference": 31.8, "mean_absolute_difference_as_percent_of_the_mean_size": 41.0, "mean_absolute_difference_in_changes_between_members_as_percent_of_their_mean_size": 97.3}, "ωB97M-V in C-PCM against ωB97M-V": {"on_each_member's_sign": {"agree": 3, "disagree": 0}, "on_each_pair's_order": {"agree": 2, "disagree": 0, "too_close_to_tell": 1}, "mean_difference": 4.9, "mean_absolute_difference_as_percent_of_the_mean_size": 6.3, "mean_absolute_difference_in_changes_between_members_as_percent_of_their_mean_size": 59.1}}}, {"quantity": "the path's highest free energy above the separate reactants at 25 °C, in kJ/mol", "methods_and_checks": ["Each cluster is a free molecule, whose name gives the bond that breaks after a dash, or as atoms 1 and 2 of its SMILES, and one step's rate isn't a film's etch rate. The functionals' values are def2-TZVPD single points by PySCF 2.15.1, in SMD water unless another continuum is named, on B3LYP-D4's structures, which a learned potential proposed, and with B3LYP-D4's vibrations. Any CCSD(T) is Psi4 1.11's DLPNO, with MP2's correction to the basis limit and ωB97M-V's solvation. The separate reactants are the cluster alone, and the etchant with its waters, each at 1 mol/L but for water, which is pure. Every method's barrier is along the path whose top is the lowest found by ωB97M-V, though it may start from a minimum beside that path, and every method's highest free energy is on that same path, which needn't be the lowest by the other methods. These calculations missed their check against measurements. ωB97M-V's barriers are 13 kJ/mol (17%) off on average for molecules in water, and order 49 of 53 clearly different pairs rightly, but its differences are about as far off as the measured ones are large. Against films' etch rates it's 27 kJ/mol (30%) off for Si, Ge and their compounds, and 44 (54%) too low for metals' oxides. It orders only 24 of 35 clear pairs of films rightly, and wrongly makes nitride faster than silica in dilute HF, and Ge slower than Si in H₂O₂.", "In our oxidations by peroxides, ωB97M-V is on average 14 kJ/mol (about 12% of the barrier) above CCSD(T) at 100 highest saddles whose O–O is over 1.7 Å, by up to 49, but on average level with it at 292 shorter ones. So a barrier with a long O–O is probably too high, and its choice between two mechanisms with unlike O–O lengths is unreliable.", "The products' complex is the lowest oxidised form that was found, which may lie further steps beyond the last saddle."], "members": [{"member": "Ge(SiH₃)(OH)₂–SiH₃", "ωB97M-V": 84.9, "PBE0-D3(BJ)": 79.8, "r²SCAN-D4": 68.3, "LC-ωPBE-D3(BJ)": 110.6, "CCSD(T)": 98.0, "ωB97M-V in C-PCM": 86.0}, {"member": "Ge(SiH₃)(OH)F–SiH₃", "ωB97M-V": 73.9, "PBE0-D3(BJ)": 67.8, "r²SCAN-D4": 58.3, "LC-ωPBE-D3(BJ)": 107.3, "ωB97M-V in C-PCM": 81.5}, {"member": "Ge(SiH₃)F₂–SiH₃", "ωB97M-V": 74.1, "PBE0-D3(BJ)": 72.1, "r²SCAN-D4": 49.5, "LC-ωPBE-D3(BJ)": 110.5, "ωB97M-V in C-PCM": 80.1}], "agreement": {"margin": 4.0, "all methods": {"on_each_member's_sign": {"agree": 3, "disagree": 0}, "on_each_pair's_order": {"agree": 0, "disagree": 1, "too_close_to_tell": 2}}, "PBE0-D3(BJ) against ωB97M-V": {"on_each_member's_sign": {"agree": 3, "disagree": 0}, "on_each_pair's_order": {"agree": 2, "disagree": 0, "too_close_to_tell": 1}, "mean_difference": -4.4, "mean_absolute_difference_as_percent_of_the_mean_size": 5.7, "mean_absolute_difference_in_changes_between_members_as_percent_of_their_mean_size": 37.3}, "r²SCAN-D4 against ωB97M-V": {"on_each_member's_sign": {"agree": 3, "disagree": 0}, "on_each_pair's_order": {"agree": 2, "disagree": 0, "too_close_to_tell": 1}, "mean_difference": -18.9, "mean_absolute_difference_as_percent_of_the_mean_size": 24.4, "mean_absolute_difference_in_changes_between_members_as_percent_of_their_mean_size": 81.8}, "LC-ωPBE-D3(BJ) against ωB97M-V": {"on_each_member's_sign": {"agree": 3, "disagree": 0}, "on_each_pair's_order": {"agree": 0, "disagree": 0, "too_close_to_tell": 3}, "mean_difference": 31.8, "mean_absolute_difference_as_percent_of_the_mean_size": 41.0, "mean_absolute_difference_in_changes_between_members_as_percent_of_their_mean_size": 97.3}, "ωB97M-V in C-PCM against ωB97M-V": {"on_each_member's_sign": {"agree": 3, "disagree": 0}, "on_each_pair's_order": {"agree": 2, "disagree": 0, "too_close_to_tell": 1}, "mean_difference": 4.9, "mean_absolute_difference_as_percent_of_the_mean_size": 6.3, "mean_absolute_difference_in_changes_between_members_as_percent_of_their_mean_size": 59.1}}}, {"quantity": "the free energy of the whole reaction with the neutral reagent, between separate molecules with no explicit water at 25 °C, in kJ/mol", "methods_and_checks": ["Each cluster is a free molecule, whose name gives the bond that breaks after a dash, or as atoms 1 and 2 of its SMILES, and one step's rate isn't a film's etch rate. The functionals' values are def2-TZVPD single points by PySCF 2.15.1, in SMD water unless another continuum is named, on B3LYP-D4's structures, which a learned potential proposed, and with B3LYP-D4's vibrations. Any CCSD(T) is Psi4 1.11's DLPNO, with MP2's correction to the basis limit and ωB97M-V's solvation. The separate reactants are the cluster alone, and the etchant with its waters, each at 1 mol/L but for water, which is pure.", "Against eight measured equilibria, ωB97M-V's net reactions are 28 kJ/mol (109%) too favourable for the four in which HF replaces a borate's OH, and 6 (47%) off on average for the rest."], "members": [{"member": "Ge(SiH₃)(OH)₂–SiH₃", "ωB97M-V": -456.6, "PBE0-D3(BJ)": -434.8, "r²SCAN-D4": -448.8, "LC-ωPBE-D3(BJ)": -449.6, "CCSD(T)": -465.3, "ωB97M-V in C-PCM": -457.1}, {"member": "Ge(SiH₃)(OH)F–SiH₃", "ωB97M-V": -455.3, "PBE0-D3(BJ)": -433.5, "r²SCAN-D4": -446.9, "LC-ωPBE-D3(BJ)": -448.9, "CCSD(T)": -464.5, "ωB97M-V in C-PCM": -456.1}, {"member": "Ge(SiH₃)F₂–SiH₃", "ωB97M-V": -449.4, "PBE0-D3(BJ)": -427.8, "r²SCAN-D4": -440.8, "LC-ωPBE-D3(BJ)": -443.6, "CCSD(T)": -458.8, "ωB97M-V in C-PCM": -450.9}], "agreement": {"margin": 4.0, "all methods": {"on_each_member's_sign": {"agree": 3, "disagree": 0}, "on_each_pair's_order": {"agree": 2, "disagree": 0, "too_close_to_tell": 1}}, "PBE0-D3(BJ) against ωB97M-V": {"on_each_member's_sign": {"agree": 3, "disagree": 0}, "on_each_pair's_order": {"agree": 2, "disagree": 0, "too_close_to_tell": 1}, "mean_difference": 21.7, "mean_absolute_difference_as_percent_of_the_mean_size": 4.8, "mean_absolute_difference_in_changes_between_members_as_percent_of_their_mean_size": 2.8}, "r²SCAN-D4 against ωB97M-V": {"on_each_member's_sign": {"agree": 3, "disagree": 0}, "on_each_pair's_order": {"agree": 2, "disagree": 0, "too_close_to_tell": 1}, "mean_difference": 8.27, "mean_absolute_difference_as_percent_of_the_mean_size": 1.8, "mean_absolute_difference_in_changes_between_members_as_percent_of_their_mean_size": 11.1}, "LC-ωPBE-D3(BJ) against ωB97M-V": {"on_each_member's_sign": {"agree": 3, "disagree": 0}, "on_each_pair's_order": {"agree": 2, "disagree": 0, "too_close_to_tell": 1}, "mean_difference": 6.4, "mean_absolute_difference_as_percent_of_the_mean_size": 1.4, "mean_absolute_difference_in_changes_between_members_as_percent_of_their_mean_size": 16.7}, "CCSD(T) against ωB97M-V": {"on_each_member's_sign": {"agree": 3, "disagree": 0}, "on_each_pair's_order": {"agree": 2, "disagree": 0, "too_close_to_tell": 1}, "mean_difference": -9.1, "mean_absolute_difference_as_percent_of_the_mean_size": 2.0, "mean_absolute_difference_in_changes_between_members_as_percent_of_their_mean_size": 9.7}, "ωB97M-V in C-PCM against ωB97M-V": {"on_each_member's_sign": {"agree": 3, "disagree": 0}, "on_each_pair's_order": {"agree": 2, "disagree": 0, "too_close_to_tell": 1}, "mean_difference": -0.933, "mean_absolute_difference_as_percent_of_the_mean_size": 0.2, "mean_absolute_difference_in_changes_between_members_as_percent_of_their_mean_size": 13.9}}}]}